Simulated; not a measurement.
{"formula": "SbTeSe3", "space_group": "P2_1/m", "property": "electric field gradients and quadrupole couplings", "method": {"name": "r²SCAN+rVV10", "program": "dft", "known_error": "In our tests on 74 crystals, 83 quadrupole couplings of various elements lay typically 10% from the measured ones, and within 25% four times in five, though small ones can be far off."}, "notes": ["The gradients are for atoms at rest. Vzz is the tensor's principal value of largest size. A coupling is the size of eQVzz/h, for the isotope's tabulated quadrupole moment Q (Stone, IAEA, INDC(NDS)-0833, 2021). A site's number counts its element's sites in the structure's order.", "Spin–orbit coupling is left out, which can move the gradients at and beside Sb and Te. In our tests it moved some heavy elements' by next to nothing, and Bi's in Bi₂Se₃ by over half."], "caution": "Some of these results are doubtful; see the notes after them.", "structure": {"cell": {"a": 5.43, "b": 4.465, "c": 13.124, "beta": 86.29}, "sites": [["Sb", "2e", -0.0084, 0.25, 0.1256], ["Te", "2e", 0.0737, 0.25, 0.6335], ["Se", "2e", 0.3298, 0.25, 0.7942], ["Se", "2e", 0.7371, 0.25, 0.9677], ["Se", "2e", 0.7355, 0.25, 0.4365]], "relaxed_in": "r²SCAN+rVV10", "starting_structure": "a calculated one from the Alexandria database"}, "values": {"sites": {"Sb": {"Vzz_1e21_V_per_m2": -22.5, "asymmetry": 0.07, "Vzz_axis": "towards a neighbouring Se", "isotope": "121Sb", "quadrupole_coupling_size_MHz": 296, "highest_NQR_line_MHz": 88.6}, "Te": {"Vzz_1e21_V_per_m2": -59.6, "asymmetry": 0.1}, "Se1": {"Vzz_1e21_V_per_m2": 31.2, "asymmetry": 0.34}, "Se2": {"Vzz_1e21_V_per_m2": 22.1, "asymmetry": 0.65}, "Se3": {"Vzz_1e21_V_per_m2": 44.1, "asymmetry": 0.71}}}, "ground_state": {"method": "r²SCAN+rVV10", "program": "dft", "energy_above_hull_meV_per_atom": 116, "magnetic_order": "none"}, "notes_on_the_results": {"notes": ["By Löwdin's projections, Sb's p orbital along the axis of Vzz holds 0.93 electrons, and the two across it 0.80 each on average. These counts move charge from anions to cations, so they compare only between sites with like neighbours, and to about 0.03 electron. In our tests an imbalance of under 0.2 electron followed the gradient poorly.", "At Te, Se1, Se2 and Se3, a coarser mesh of k-points may change the gradient by up to a quarter, or by 0.04 × 10²¹ V/m² where it is small.", "The remaining notes are on the crystal's structure and ground state.", "The crystal's relaxation moved far from the starting structure."]}, "run_times": {"this_property": ["r²SCAN+rVV10 single point with electric field gradients, 2 runs (10 atoms): 26 s (560 k-points) and 35 s (1,170 k-points) on 16 vCPUs (AMD EPYC).", "r²SCAN+rVV10 single point (10 atoms, 288 k-points): 19 s on 16 vCPUs (AMD EPYC).", "Together these used 21 vCPU-minutes."]}}